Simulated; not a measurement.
{"formula": "C10H14Cl6N4Sn", "space_group": "P-1", "property": "relaxed structure and formation energy", "method": {"name": "r²SCAN+rVV10", "program": "dft", "known_error": "On molecular and organic crystals with hydrogen in our tests, none with a Hubbard U, it put 14 formation energies 0.1 eV per atom below their measured enthalpies, and made volumes 5% too small, on average. Its competing phases and elements may have used any of our builds. Put on one zero, their energies agreed within 0.13 meV per atom in nine of ten, but about one magnetic run in fifty ended in another state."}, "notes": ["The values with spin–orbit coupling rest on a further run, with no atom moved. All the others leave it out.", "The hull is built from a list of measured and predicted phases of these elements, in the same method. Most of those were relaxed by a learned potential and then loosely by DFT, which in a few left the potential's cell as it was.", "The formation energy leaves out zero-point energy, which matters with so much hydrogen, and in our tests those of compounds rich in N–H bonds lay 0.06 to 0.19 eV per atom below their measured enthalpies.", "The cohesive energy is relative to free atoms, and not to free molecules.", "An organic compound can lie far above the hull and still keep, since its bonds change only over high barriers.", "The groups are judged by their atoms' distances, and leave out bonds to metals.", "A label such as C1 counts that element's sites, in the structure's order.", "Our list of phases has no other structure of this formula, so none was compared.", "In a crystal of molecules, the gap in r²SCAN+rVV10 was typically 35 to 45% narrower than by G₀W₀ in our tests."], "structure": {"cell": {"a": 7.003, "b": 8.198, "c": 8.203, "alpha": 90.01, "beta": 87.67, "gamma": 66.37}, "sites": [["Sn", "1a", 0, 0, 0], ["C", "2i", 0.1997, 0.5057, 0.5922], ["C", "2i", 0.2387, 0.4126, 0.7337], ["C", "2i", 0.3212, 0.4276, 0.4485], ["C", "2i", 0.482, 0.2554, 0.4596], ["C", "2i", 0.484, 0.8285, 0.3943], ["N", "2i", 0.2878, 0.5119, 0.3069], ["N", "2i", 0.3944, 0.2493, 0.739], ["H", "2i", 0.0772, 0.6386, 0.5921], ["H", "2i", 0.1497, 0.4645, 0.8467], ["H", "2i", 0.1816, 0.639, 0.2983], ["H", "2i", 0.3811, 0.4555, 0.2076], ["H", "2i", 0.3604, 0.958, 0.3771], ["H", "2i", 0.4179, 0.1833, 0.8464], ["H", "2i", 0.4186, 0.8083, 0.6462], ["Cl", "2i", 0.0457, 0.066, 0.7129], ["Cl", "2i", 0.2165, 0.1554, 0.0881], ["Cl", "2i", 0.3105, 0.7215, 0.9696]], "relaxed_in": "r²SCAN+rVV10", "before_relaxation": {"source": "a measured one from the Crystallography Open Database", "space_group": "P-1", "cell": {"a": 7.225, "b": 8.327, "c": 8.34, "alpha": 89.1, "beta": 87, "gamma": 65.22}, "sites": [["Sn", "1a", 0, 0, 0], ["C", "2i", 0.2029, 0.5055, 0.5887], ["C", "2i", 0.2403, 0.4178, 0.7291], ["C", "2i", 0.324, 0.4246, 0.4489], ["C", "2i", 0.4817, 0.2549, 0.4653], ["C", "2i", 0.4866, 0.8241, 0.3894], ["N", "2i", 0.2938, 0.5038, 0.3075], ["N", "2i", 0.394, 0.2551, 0.7388], ["H", "2i", 0.0982, 0.6185, 0.5837], ["H", "2i", 0.159, 0.4702, 0.8205], ["H", "2i", 0.1971, 0.6076, 0.2981], ["H", "2i", 0.371, 0.4513, 0.225], ["H", "2i", 0.3799, 0.9352, 0.379], ["H", "2i", 0.4153, 0.2016, 0.8295], ["H", "2i", 0.4357, 0.8032, 0.6237], ["Cl", "2i", 0.0448, 0.0679, 0.7195], ["Cl", "2i", 0.2028, 0.1541, 0.0841], ["Cl", "2i", 0.3085, 0.7267, 0.972]]}}, "values": {"formation_energy_eV_per_atom": -0.405, "energy_above_hull_meV_per_atom": 147, "cohesive_energy_eV_per_atom": 4.41, "band_gap_eV": 2.7, "gap_is_direct": false, "least_direct_gap_eV": 2.74, "density_g_per_cm3": 2.01, "volume_Å3_per_atom": 12.31, "magnetic_order": "none", "formation_energy_with_spin_orbit_eV_per_atom": -0.404, "band_gap_with_spin_orbit_eV": 2.71, "least_direct_gap_with_spin_orbit_eV": 2.75, "covalent_groups_of_non_metals_per_formula_unit": {"C5H7N2": 2}, "dimensions_of_bonding": 0, "is_polar": false, "nearest_neighbours_Å": {"N–H": 1.01, "C–H": 1.08, "C–N": 1.33, "H–Cl": 2.31, "Sn–Cl": 2.45}, "neighbours": {"Sn": "6 Cl (4 at 2.45 and 2 at 2.47 Å) [SnCl₆ octahedron]", "C1 and C4": "1 H at 1.08 Å and 2 C at 1.36 to 1.42 Å (C–C–C 119 to 120°)", "C2 and C5": "1 H at 1.08 Å, 1 N at 1.35 Å and 1 C at 1.36 to 1.37 Å (N–C–C 121°)", "C3": "1 N at 1.33 Å and 2 C at 1.42 Å", "N1": "2 H at 1.01 Å (118° apart) and 1 C at 1.33 Å", "N2": "1 H at 1.02 Å and 2 C at 1.35 Å (C–N–C 122°)", "H1, H2, H5 and H7": "1 C at 1.08 Å", "H3, H4 and H6": "1 N at 1.01 to 1.02 Å, facing 1 Cl at 2.31 to 2.47 Å (N–H···Cl 139 to 176°)", "Cl1 and Cl2": "1 H at 2.31 to 2.45 Å (bonded to another atom) and 1 Sn at 2.45 to 2.47 Å", "Cl3": "1 Sn at 2.45 Å"}, "lowest_mixture_of_other_formulas": [{"formula": "NH4Cl", "space_group": "P-43m", "share_of_atoms": 0.514, "formation_energy_eV_per_atom": -0.706, "structure_is_from": "the Materials Project"}, {"formula": "C", "share_of_atoms": 0.286}, {"formula": "(NH4)2SnCl6", "space_group": "Fm-3m", "share_of_atoms": 0.121, "formation_energy_eV_per_atom": -0.899, "structure_is_from": "the Materials Project"}, {"formula": "SnCl2", "space_group": "Pnma", "share_of_atoms": 0.064, "formation_energy_eV_per_atom": -1.218, "structure_is_from": "the Materials Project"}, {"formula": "N2", "space_group": "P4_2/mnm", "share_of_atoms": 0.014, "formation_energy_eV_per_atom": -0.047, "structure_is_from": "the Materials Project"}], "energy_above_that_mixture_meV_per_atom": 147}, "measured": ["Measured at an unlisted temperature: a = 7.225 Å, b = 8.327 Å, c = 8.340 Å, α = 89.10°, β = 87.00° and γ = 65.22° (Rademeyer et al., Acta Crystallographica C, 2007; COD 2016065). The relaxed volume is 5.2% smaller. In the measured cell, the relaxed fractional coordinates put every atom but H within 0.12 Å of its measured place, and every H within 0.24 Å. A measured place of H is often rough, above all where it was found with X-rays, which hardly see H and put it too near the atom that it is bonded to.", "Measured: volume 13.00 Å³/atom (293 K, diffraction)."], "notes_on_the_results": {"notes": ["DFT reaches this structure both by itself and after a learned potential has taken the relaxation's first steps. No distortion of lower symmetry was looked for, except any that an order of spins or orbitals brings, so the crystal may be unstable against one.", "Its volume ends 5% smaller than in the measured structure from which it began. The calculation leaves out thermal and zero-point expansion.", "The strongest bonds, judged by their lengths, form separate C₅H₇N₂ and SnCl₆ groups, and the shortest contact between those is H–Cl at 2.31 Å. Between atoms other than H it is C–C at 3.27 Å.", "The formation energy is relative to grey Sn, graphite, N₂ molecules, H₂ molecules and Cl₂ molecules.", "No moments survive from a start with parallel spins.", "The band gap is indirect, from the zone-boundary point k = (0, 0.5, 0) to Γ. The least direct gap lies at Γ. Here k is in the reciprocal axes of the conventional cell."]}, "run_times": {"relaxation_and_ground_state": ["The learned potential PET-MAD, first guess at the structure, which DFT may not use (35 atoms): 17 s on 4 vCPUs (Intel Xeon).", "r²SCAN+rVV10 single point, 3 runs (35 atoms): from 7 s (3×3×3 k-mesh) to 12 s (24 k-points, spin-polarised) on 16 vCPUs (AMD EPYC), summing to 30 s.", "r²SCAN+rVV10 relaxation, 4 runs (35 atoms): from 13 s (120 k-points, 2 steps) to 23 s (24 k-points, 10 steps) on 16 vCPUs (AMD EPYC), summing to 66 s.", "r²SCAN+rVV10 single point with band energies, 2 runs (35 atoms, 24 k-points): 8 s (bands at 29 k-points) and 13 s (bands at 105 k-points) on 16 vCPUs (AMD EPYC).", "r²SCAN+rVV10+SOC single point with band energies (35 atoms, 3×3×3 k-mesh, bands at 13 k-points): 19 s on 16 vCPUs (AMD EPYC).", "Together these used 37 vCPU-minutes."]}}